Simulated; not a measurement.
{"formula": "LaPt2Ga", "space_group": "Pnma", "property": "orbital make-up of the electronic states", "method": {"name": "r²SCAN, with Löwdin's projections of the states", "program": "our DFT code", "known_error": "In our tests on 61 crystals, our DFT code and VASP agreed within 0.05 eV on a centre and 1 point on a share nine times in ten, but another choice of orbitals often changes a share by 10 to 60% of itself, and typically moves a centre by 0.1 eV, or by 0.3 for an early metal's d and 0.7 for a metal's p."}, "notes": ["Our DFT code projects the states on free atoms' orbitals, made orthogonal by Löwdin's method, and our own script averages over energy, so counts and shares are approximate.", "A shell's centre is the mean energy of the middle 80% of its filled states, over all its element's atoms, and its marks are the means around their 10% and 90% points. Its count includes its share of the bonds, so a formally empty shell has one too.", "Energies are from the Fermi level, and states are counted down to −12 eV, or −17 for La 5d, Ga 4s and Ga 4p. A shell may have gaps between its marks, so its centre is a mean and needn't be a level. Weight in a distant band can pull a mark far out, and the centre too.", "Densities of states are of both spins, and are converged to about 5%, except beside narrow peaks and in dips. Those at the Fermi level are averaged over about 0.1 eV, so beside a steep edge they take in its tail.", "The rest of the states lies in shells that aren't named, such as most elements' outer s, or in no orbital, as between the atoms. Most metals' empty p shells aren't projected on, so their neighbours' counts and shares take in part of that weight.", "The d shell of La is wide enough to take in part of the neighbours' states, so its weight in the filled states and at the Fermi level can be too high.", "The f shell of La is empty in the free atom, so its count is mixed in from other states, and its weight in the filled states and at the Fermi level depends much on the projection.", "These states are calculated without spin–orbit coupling, which would split Pt 5d."], "structure": {"cell": {"a": 7.57, "b": 7.048, "c": 5.949}, "sites": [["La", "4c", 0.0275, 0.25, 0.1513], ["Pt", "8d", 0.1773, 0.0532, 0.5844], ["Ga", "4c", 0.375, 0.25, 0.8505]], "relaxed_in": "r²SCAN", "starting_structure": "a calculated one from the Alexandria database"}, "values": {"filled_shells": {"La 5d": {"electrons_per_atom": 2.1, "centre_eV": -3.05, "lower_mark_eV": -6.5, "upper_mark_eV": -0.5}, "La 4f": {"electrons_per_atom": 0.2, "centre_eV": -2.33, "lower_mark_eV": -4.5, "upper_mark_eV": -0.4}, "Pt 5d": {"electrons_per_atom": 9.0, "centre_eV": -3.27, "lower_mark_eV": -4.9, "upper_mark_eV": -1.8}, "Ga 4s": {"electrons_per_atom": 1.2, "centre_eV": -7.1, "lower_mark_eV": -8.7, "upper_mark_eV": -1.9}, "Ga 4p": {"electrons_per_atom": 2.2, "centre_eV": -3.4, "lower_mark_eV": -6.0, "upper_mark_eV": -0.5}}, "states_at_the_fermi_level_per_eV_per_atom": 0.38, "mean_states_per_eV_per_atom_in_ranges_from_the_fermi_level": {"−1.5 to 0 eV": 0.41, "−0.3 to 0 eV": 0.4, "0 to 0.3 eV": 0.43, "0 to 1.5 eV": 0.41}, "shares_at_the_fermi_level_percent": {"Ga 4p": 30, "La 5d": 25, "Pt 5d": 22, "La 4f": 4, "Ga 4s": 4, "the rest": 16}, "states_at_the_fermi_level_per_eV_per_atom_of_its_element": {"La 5d": 0.38, "La 4f": 0.062, "Pt 5d": 0.17, "Ga 4s": 0.055, "Ga 4p": 0.46}}, "ground_state": {"method": "r²SCAN", "program": "our DFT code", "energy_above_hull_meV_per_atom": 14, "magnetic_order": "none"}, "notes_on_the_results": {"notes": ["Within 1.5 eV of the Fermi level the density of states, per eV and atom and averaged over about 0.1 eV, is highest (0.70) at the lower end of that range. Within 1.5 eV of the Fermi level it is lowest (0.26) at +0.60 eV.", "The remaining notes are on the crystal's structure and ground state.", "The crystal lies 14 meV per atom above another structure of this formula, one from Alexandria in space group Pnma too but with its atoms arranged differently."]}, "run_times": {"this_property": ["Our DFT code, r²SCAN single point with density of states (16 atoms, 150 k-points, 990-point k-mesh for the density of states): 1.8 min on 16 vCPUs (Intel Xeon)."]}}